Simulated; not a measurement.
{"formula": "HoBiI6", "space_group": "C2", "property": "relaxed structure and formation energy", "method": {"name": "r²SCAN+rVV10", "program": "Our DFT code, and our DFT code for spin–orbit coupling", "known_error": "On layered crystals in our tests, it missed measured formation enthalpies by 0.08 eV per atom and volumes by 1.9% on average. Its competing phases and elements may have used any of our builds. Put on one zero, their energies agreed within 0.13 meV per atom in nine of ten, but about one magnetic run in fifty ended in another state."}, "notes": ["The values with spin–orbit coupling rest on a further run, with no atom moved. All the others leave it out. In our tests on four compounds of Pb, formation energies lay 0.12 eV per atom below measured enthalpies on average without the coupling, and 0.03 below with it.", "The hull is built from a list of measured and predicted phases of these elements, in the same method. Most of those were relaxed by a learned potential and then loosely by DFT, which in a few left the potential's cell as it was.", "A label such as I1 counts that element's sites, in the structure's order.", "Through its 6 I, Ho shares edges with 3 Bi. Through its 6 I, Bi shares edges with 3 Ho.", "Our list of phases has no other structure of this formula, so none was compared.", "Ho is calculated as trivalent, with its 4f electrons held in the core, so their moment and levels are left out. Its PAW file is pslibrary's, regenerated with an added f projector that was set by agreement with VASP.", "Without spin–orbit coupling, the gap in r²SCAN+rVV10 of a compound of Pb, Bi or Po can be far wider than the real one, as it is in PbTe and Bi₂Te₃.", "With spin–orbit coupling a gap in r²SCAN+rVV10 is usually too narrow, so it needn't be nearer the real one than the gap without."], "structure": {"cell": {"a": 7.518, "b": 13.02, "c": 7.403, "beta": 109.6}, "sites": [["Ho", "2a", 0, 0, 0], ["Bi", "2a", 0, 0.6667, 0], ["I", "4c", 0.2432, 0.8373, 0.2554], ["I", "4c", 0.2428, 0.0005, 0.7491], ["I", "4c", 0.2468, 0.162, 0.2521]], "relaxed_in": "r²SCAN+rVV10", "before_relaxation": {"source": "a calculated one from the Open Quantum Materials Database", "space_group": "C2", "cell": {"a": 7.729, "b": 13.405, "c": 7.756, "beta": 108.96}, "sites": [["Ho", "2a", 0, 0, 0], ["Bi", "2a", 0, 0.6676, 0], ["I", "4c", 0.2252, 0.8378, 0.2455], ["I", "4c", 0.2415, 0.0076, 0.7592], ["I", "4c", 0.2478, 0.1567, 0.241]]}}, "values": {"formation_energy_eV_per_atom": -1.057, "energy_above_hull_meV_per_atom": 3, "band_gap_eV": 3.05, "gap_is_direct": false, "least_direct_gap_eV": 3.18, "density_g_per_cm3": 5.52, "volume_Å3_per_atom": 42.67, "magnetic_order_without_4f_moments": "none", "formation_energy_with_spin_orbit_eV_per_atom": -1.006, "band_gap_with_spin_orbit_eV": 2.02, "least_direct_gap_with_spin_orbit_eV": 2.09, "dimensions_of_bonding": 2, "is_polar": true, "nearest_neighbours_Å": {"Ho–I": 3.01, "Bi–I": 3.08}, "neighbours": {"Ho": "6 I at 3.01 Å [HoI₆ octahedron]", "Bi": "6 I (4 at 3.08 and 2 at 3.09 Å) [BiI₆ octahedron]", "I1": "1 Ho at 3.01 Å and 1 Bi at 3.09 Å", "I2": "1 Ho at 3.01 Å and 1 Bi at 3.08 Å", "I3": "1 Ho at 3.01 Å and 1 Bi at 3.08 Å"}, "lowest_mixture_of_other_formulas": [{"formula": "BiI3", "space_group": "R-3", "share_of_atoms": 0.5, "formation_energy_eV_per_atom": -0.513, "structure_is_from": "the Materials Project"}, {"formula": "HoI3", "space_group": "R-3", "share_of_atoms": 0.5, "formation_energy_eV_per_atom": -1.607, "structure_is_by_analogy": true}], "energy_above_that_mixture_meV_per_atom": 3}, "notes_on_the_results": {"notes": ["DFT reaches this structure both by itself and after a learned potential has taken the relaxation's first steps. No distortion of lower symmetry was looked for, except any that an order of spins or orbitals brings, so the crystal may be unstable against one.", "The strongest bonds, judged by their lengths, form layers, and the shortest contact between those is I–I at 4.23 Å.", "The formation energy is relative to hcp Ho (with weak ferromagnetic 5d moments in r²SCAN+rVV10; another order or stacking of that metal may lie slightly lower), rhombohedral Bi and solid I₂.", "Formation energies here have false steps from one lanthanide to the next. The energy above the hull mostly cancels these steps. These calculations overstate the lanthanides' contraction. In our r²SCAN tests against measured cells, insulators' volumes were typically 2% too large with Pr or Nd and 1 to 2% too small with Dy to Tm, against 0.5% too large with Y, La or Lu.", "No moments survive from a start with parallel spins.", "The band gap is indirect, from a point near k = (0.18, 0.3, 0.18) to the zone-boundary point k = (0.5, 0.5, −0.5). The least direct gap lies at the zone-boundary point k = (0, 1, 0). Here k is in the reciprocal axes of the conventional cell.", "The earlier builds can't add it with PAW files that hold 4f electrons in the core. The two runs' gaps are 2.02 eV with the coupling and 3.05 eV without it, and the gap that is given adds that change to the ground state's own."]}, "run_times": {"relaxation_and_ground_state": ["The learned potential PET-OMat, first guess at the structure, which DFT may not use (8 atoms): 11 s on 4 vCPUs (AMD EPYC).", "Our DFT code, r²SCAN+rVV10 single point, 2 runs (8 atoms, 3×3×3 k-mesh, spin-polarised): 32 to 46 s each on 4 vCPUs (Intel Xeon).", "Our DFT code, r²SCAN+rVV10 relaxation, 2 runs (8 atoms): 17 s (3×3×3 k-mesh, 8 steps) and 29 s (5×5×5 k-mesh, 2 steps) on 16 vCPUs (Intel Xeon).", "Our DFT code, r²SCAN+rVV10 relaxation, 3 runs (8 atoms, 3×3×3 k-mesh): from 15 s (2 steps) to 20 s (4 steps) on 4 vCPUs (Intel Xeon), summing to 54 s.", "Our DFT code, r²SCAN+rVV10 single point with band energies (8 atoms, 3×3×3 k-mesh, bands at 78 k-points): 16 s on 16 vCPUs (Intel Xeon).", "Our DFT code, r²SCAN+rVV10 single point with band energies, 2 runs (8 atoms, 3×3×3 k-mesh): 28 s (bands at 34 k-points) and 31 s (bands at 37 k-points) on 4 vCPUs (Intel Xeon).", "Our DFT code, r²SCAN+rVV10 single point with band energies (8 atoms, 3×3×3 k-mesh, bands at 10 k-points): 46 s on 4 vCPUs (Intel Xeon).", "Our DFT code, r²SCAN+rVV10+SOC single point with band energies (8 atoms, 3×3×3 k-mesh, bands at 10 k-points, with a search for the band edges over many further k-points): 2.8 min on 4 vCPUs (Intel Xeon).", "Together these used 44 vCPU-minutes."]}}